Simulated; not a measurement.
{"formula": "C4H6CuN8", "space_group": "P2_1/c", "property": "band gap", "method": {"name": "HSE06, without phonons or spin–orbit coupling", "program": "dft", "known_error": "In our tests on 44 magnetic insulators of 3d metals, HSE06 missed the measured gap, mostly an edge of absorption, by 0.7 eV on average, and was usually too wide."}, "notes": ["The least direct gap is taken within one spin.", "HSE06's band edges were sought on its k-mesh, at points where the ground state's bands lie at or near their edges, and where its own levels pointed to a narrower gap. So a place that symmetry doesn't fix is usually taken from those bands, and is only rough.", "Excitations within a partly filled d shell can absorb light far below this gap.", "Coordinates of k are in the reciprocal axes of the conventional cell.", "The remaining notes are on the crystal's structure and ground state.", "r²SCAN+rVV10 can choose the wrong magnetic order, or give one to a crystal that really has none."], "caution": "The crystal's structure or ground state is in some doubt; see the notes after the results.", "values": {"band_gap_eV": 3.87, "gap_type": "between opposite spins", "valence_top_at": "near k = (0, 0, 0.33)", "conduction_bottom_at": "Γ", "least_direct_gap_eV": 4.03, "least_direct_gap_at": "Γ", "sizes_of_the_largest_moments_within_atomic_spheres_μB": {"Cu": 0.73}}, "structure": {"cell": {"a": 6.709, "b": 9.668, "c": 6.736, "beta": 110.38}, "sites": [["Cu", "2a", 0, 0, 0], ["C", "4e", 0.1375, 0.2133, 0.4071], ["C", "4e", 0.2612, 0.505, 0.0179], ["N", "4e", 0.1141, 0.1667, 0.9052], ["N", "4e", 0.1482, 0.0826, 0.3792], ["N", "4e", 0.2788, 0.5922, 0.5501], ["N", "4e", 0.3565, 0.5941, 0.1282], ["H", "4e", 0.2956, 0.6905, 0.6088], ["H", "4e", 0.3075, 0.5959, 0.4107], ["H", "4e", 0.3938, 0.5317, 0.6522]], "relaxed_in": "r²SCAN+rVV10", "starting_structure": "a measured one from the Crystallography Open Database"}, "ground_state": {"method": "r²SCAN+rVV10", "program": "dft", "energy_above_hull_meV_per_atom": 222, "band_gap_eV": 1.78, "magnetic_order": "ferromagnetic", "kind_of_order_is_decided_in_this_method": false}, "notes_on_the_results": {"notes": ["The valence top is in the majority spin, and the conduction bottom in the other.", "The remaining notes are on the crystal's structure and ground state.", "Its volume ends 10% smaller and its cell's c ends 7% shorter than in the measured structure from which it began. The calculation leaves out thermal and zero-point expansion.", "The magnetic order is undecided, since the lowest states are too close to rank with confidence.", "The gap depends on the order: in r²SCAN+rVV10 and on the same k-points, another state, with opposed spins and no net moment, has a gap that is 0.08 eV wider."]}, "run_times": {"this_property": ["HSE06 single point with band energies (38 atoms, 3×3×3 k-mesh, bands at 8 k-points, spin-polarised): 51 s on 16 vCPUs (AMD EPYC)."]}}